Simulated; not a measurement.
{"step": "MoOBr3* → MoOBr2* + Br*", "face": "tetragonal MoSi₂(110)", "about": "Part of a network of reactions for the thermal atomic layer deposition of MoSi2 on itself. The slab was cut from the crystal at rev-vdW-DF2's lattice (a = 3.215, c = 7.867 Å), and is 6.8 Å thick, with its lowest 50% of atoms held and Mo and Si outermost. In rev-vdW-DF2 its surface energy is 8% above that of the lowest face that was tried, (112), at chemical potentials midway between those of the film's equilibria with its two neighbouring solids. In rev-vdW-DF2's tests of this slab with Cl, CO and an adatom, a finer k-mesh than the energies' moved an energy of adsorption by up to 0.005 eV (0.2%), a wider cell (where the site was the same) by 0.007 eV (0.3%), and more held layers by 0.04 eV (2.1%), where the percentages are of those energies' mean size. The film is taken to be this form of the crystal, though it may grow in another, or be amorphous.", "method": "Plane-wave PAW DFT in our DFT code. rev-vdW-DF2 made the structures and vibrations, from starts that learned potentials proposed, and r²SCAN+rVV10, optB88-vdW and RPBE are single points on those structures. optB88-vdW is close kin to rev-vdW-DF2, so their agreement shows little, and RPBE has no dispersion, so it binds large fragments too weakly. A star marks what is adsorbed. Each fragment is alone in its cell on a clean face, where a film that grows is crowded and rough. Energies are electronic, with no zero-point energy unless they say so. The slab is Mo28Si56, with its lowest 42 atoms held, in a cell of 1.25 nm² by 22.5 Å, with a dipole correction. Its k-mesh is 2×2 shifted for structures and 3×3 for energies, which are extrapolated from a Gaussian smearing of 0.2 eV. Each energy had a search for lower electronic states. rev-vdW-DF2's also tested for a magnet, and the other methods have spin only where it found one. Wavenumbers are with the slab held still, so by the reduced mass the stretch of a bond to one of its atoms is too low, by up to about half where that atom is much the lighter. Reactants and products are each at their lowest found, and apart, from runs that aren't among those timed here. Atoms count as bonded within 1.22 times the sum of their covalent radii plus 0.1 Å, and hollows of different stacking aren't told apart.", "search": "The learned potential PET-MAD began 18 scans and 40 guesses with the bonds half made, and refined the lowest, which it also tried at 24 other places. Another learned potential climbed from 32 copies of the lowest tops. DFT tried 4 of the lowest paths, and a lower one may exist. Moves between sites and conformers are taken to be faster than the step. One calculator jumped between all these structures, which is the likely cause of any warning on its trajectory's energy.", "known_errors": ["Against 15 barriers of small molecules on Ru, Rh, Ir and NiAl, derived from measurements (three are those of functionals that match molecular beams, one of them RPBE), the mean absolute error was 0.41 eV (46% of the mean size) in rev-vdW-DF2, 0.50 (55%) in r²SCAN+rVV10, 0.35 (39%) in optB88-vdW and 0.16 (18%) in RPBE. On average rev-vdW-DF2 put the 7 from the gas 0.56 eV (77%) too low, the 5 splittings on the surface 0.29 eV (31%) too low and the 3 recombinations 0.28 eV (22%) too high. In rev-vdW-DF2, 29 differences between them of over 0.2 eV (0.87 on average) were 58% off, and 86% had the right sign. So rev-vdW-DF2 missed our pass mark (0.2 eV and 25%, with differences under 50% off and 85% right in sign). RPBE met it. Trends between faces are barely tested. No measured case had a halogen, a precursor or a large ligand, or was on Mo or a silicide.", "In all 26 whole reactions that were checked against tabulated enthalpies (of metal halides, carbonyls and RuO₄), all four methods put the way from the gaseous precursor to the film too far uphill, by a mean 1.6 to 1.9 eV a molecule (47% to 57% of the mean size). Their spread doesn't show this error, and how it's shared among the steps is unknown.", "A random 162 steps were searched again on PET-MAD alone, about three times as hard and from another seed. In rev-vdW-DF2 its top was over 0.1 eV lower (about 14% of a typical barrier) in 24, and that much higher in 11. Only 10 of the lower ones were converged saddles that lead to the products, and those were at most 0.5 eV lower.", "As a test of the program alone, VASP made r²SCAN+rVV10 single points on the same structures for 1099 steps of smaller fragments without spin. Its barriers differed from our DFT code's by a mean 0.004 eV (0.6% of their mean size), and by at most 0.03."], "outcome": "The top is a saddle that was converged on DFT's forces, with a negative curvature along its mode. DFT relaxations from its two sides gave the structures before and after it. Those could stop at 0.05 eV/Å, so either may be a shelf and no true minimum.", "top_above_the_reactants_eV": {"rev-vdW-DF2": 0.28, "r²SCAN+rVV10": 0.17, "optB88-vdW": 0.23, "RPBE": 0.18, "range": "0.11 eV, 51% of their mean size (0.11 eV without RPBE)"}, "reaction_energy_eV": {"rev-vdW-DF2": 0.11, "r²SCAN+rVV10": 0.07, "optB88-vdW": 0.02, "RPBE": 0.14, "range": "0.12 eV, of values near zero (0.09 eV without RPBE)", "signs": "too near zero to tell"}, "rates": {"about": "By transition-state theory, at kT/h over the highest in free energy of the top and the two sides, with no tunnelling, diffusion or count of equivalent paths. Where two fragments meet, a constant is per site, and is to be multiplied by both coverages. The adsorbate's atoms vibrate harmonically on a rigid slab, with imaginary modes and those under 50 cm⁻¹ raised to that, which understates the entropy of what is loosely bound.", "°C": [200, 300, 400], "forward": {"rev-vdW-DF2_zero_point_change_to_the_top_eV": -0.01, "rev-vdW-DF2_prefactor_over_the_top_at_300_°C_per_s": "4.9e+12", "log10_rate_constant_per_s": {"rev-vdW-DF2": [9.7, 10.3, 10.6], "r²SCAN+rVV10": [10.9, 11.2, 11.5], "optB88-vdW": [10.3, 10.7, 11.0], "RPBE": [10.8, 11.2, 11.4], "range": [1.2, 0.9, 0.9], "range_without_RPBE": [1.2, 0.9, 0.9]}}, "backward": {"rev-vdW-DF2_zero_point_change_to_the_top_eV": -0.02, "rev-vdW-DF2_prefactor_over_the_top_at_300_°C_per_s": "4.7e+12", "log10_rate_constant_per_s": {"rev-vdW-DF2": [10.9, 11.3, 11.5], "r²SCAN+rVV10": [11.7, 11.9, 12.0], "optB88-vdW": [10.5, 10.9, 11.2], "RPBE": [12.4, 12.5, 12.5], "range": [1.9, 1.6, 1.3], "range_without_RPBE": [1.2, 1.0, 0.8]}}}, "in_rev-vdW-DF2": {"apart": {"MoOBr3*": "Mo to 2 Mo and 2 Si; Br to 1 Mo (×2); Br to 1 Mo and 1 Si; O to 1 Mo", "MoOBr2*": "Mo to 2 Mo and 2 Si; Br to 1 Mo (×2); O to 1 Mo and 1 Si", "Br*": "Br to 1 Mo"}, "along_the_path": {"before": {"eV_against_the_top_on_the_structures_mesh": -0.27, "parting_Mo1–Br3_Å": 2.64, "bonded": "Mo to 2 Mo and 2 Si; Br to 1 Mo (×2); Br to 1 Mo and 1 Si; O to 1 Mo"}, "top": {"eV_against_the_top_on_the_structures_mesh": 0.0, "parting_Mo1–Br3_Å": 3.59, "bonded": "Mo to 2 Mo and 2 Si; Br to 1 Mo (×3); O to 1 Mo"}, "after": {"eV_against_the_top_on_the_structures_mesh": -0.01, "parting_Mo1–Br3_Å": 4.04, "bonded": "Mo to 2 Mo and 2 Si; Br to 1 Mo (×3); O to 1 Mo"}}, "at_the_top": {"bonds_to_the_slab_Å": {"Mo1–Si(s)": [2.42, 2.55], "Mo1–Mo(s)": [2.87, 3.21], "Br2–Mo(s)": [2.68], "Br3–Mo(s)": [2.62], "Br4–Mo(s)": [2.91], "O5–Mo(s)": [2.09]}, "own_bonds_Å": {"Mo1–Br2": 2.6, "Mo1–Br4": 2.64, "Mo1–O5": 1.8}, "bader_charge_e": -1.33, "bader_charges_e": {"Mo1": 1.04, "Br2": -0.49, "Br3": -0.49, "Br4": -0.47, "O5": -0.93}, "work_function_eV": {"clean": 4.45, "with_it": 5.03}, "d_band_centre_of_the_bonded_atoms_when_clean_eV": -0.11, "moment_of_the_cell_μB": 0.92, "largest_move_of_a_slab_atom_Å": 0.14, "wavenumbers_cm-1": "21i 46 54 64 79 93 102 127 150 164 187 190 234 385 722", "structure_Å": "Mo1 0.00 0.00 2.00; Br2 0.04 2.51 2.66; Br3 -3.45 0.82 2.52; Br4 2.57 -0.23 2.59; O5 -0.72 -1.65 2.08; Si(s) 1.19 0.01 -0.10; Si(s) -1.46 0.55 -0.02; Mo(s) -0.60 -1.99 0.02; Mo(s) 0.27 2.48 -0.01; Mo(s) -4.00 0.98 -0.03; Mo(s) 3.68 -0.50 -0.09"}}, "run_times": ["a search for a fragment's poses with the learned potential PET-MAD (89 atoms): 579 s on 16 vCPUs (AMD EPYC).", "a search for a step's saddles with the learned potential PET-MAD (89 atoms): 1,344 s on 16 vCPUs (Intel Xeon).", "rev-vdW-DF2 search for a saddle and its ends in our DFT code, with the learned potential PET-MAD choosing the steps, 2 runs (89 atoms): 686 to 826 s each on 16 vCPUs (AMD EPYC).", "rev-vdW-DF2 relaxation of a slab in our DFT code (84 atoms): 23 s on 16 vCPUs (AMD EPYC).", "rev-vdW-DF2 single point on a slab in our DFT code, with a search for lower electronic states, 3 runs (84 to 89 atoms): 35 to 414 s each on 16 vCPUs (AMD EPYC, Intel Xeon).", "r²SCAN+rVV10 single point on a slab in our DFT code, with a search for lower electronic states, 2 runs (84 to 89 atoms): 251 to 322 s each on 16 vCPUs (AMD EPYC, Intel Xeon).", "optB88-vdW single point on a slab in our DFT code, with a search for lower electronic states, 2 runs (84 to 89 atoms): 63 to 544 s each on 16 vCPUs (Intel Xeon).", "RPBE single point on a slab in our DFT code, with a search for lower electronic states, 2 runs (84 to 89 atoms): 101 to 191 s each on 16 vCPUs (AMD EPYC, Intel Xeon).", "searches for saddles and their ends with a learned potential, and not DFT (89 atoms): 33 s on one shared H100.", "rev-vdW-DF2 force constants of an adsorbate by finite differences in our DFT code (89 atoms): 1,071 s on 16 vCPUs (Intel Xeon)."]}